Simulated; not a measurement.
{"formula": "La2Ga3Al5", "space_group": "Ibam", "property": "relaxed structure and formation energy", "method": {"name": "r²SCAN", "program": "dft", "known_error": "On alloys and other crystals with few anions or none in our tests, it missed measured formation enthalpies by 0.05 eV per atom and volumes by 1.5% on average. Its competing phases and elements may have used any of our builds. Put on one zero, their energies agreed within 0.13 meV per atom in nine of ten, but about one magnetic run in fifty ended in another state."}, "notes": ["A learned potential took the relaxation's first steps, and DFT finished it. No distortion of lower symmetry was looked for, except any that an order of spins or orbitals brings, so the crystal may be unstable against one.", "The hull is built from a list of measured and predicted phases of these elements, in the same method. Most of those were relaxed by a learned potential and then loosely by DFT, which in a few left the potential's cell as it was.", "The states at the Fermi level are averaged over about 0.1 eV.", "A label such as Ga1 counts that element's sites, in the structure's order.", "The formation energy is relative to double hcp La, α-Ga and fcc Al.", "Our list of phases has no other structure of this formula, so none was compared."], "values": {"formation_energy_eV_per_atom": -0.485, "energy_above_hull_meV_per_atom": 25, "cohesive_energy_eV_per_atom": 3.92, "band_gap_eV": 0.0, "states_at_fermi_level_per_eV_per_atom": 0.52, "unenhanced_sommerfeld_coefficient_mJ_per_K2_per_mol_of_atoms": 1.21, "density_g_per_cm3": 5.0, "volume_Å3_per_atom": 20.67, "magnetic_order": "none", "dimensions_of_bonding": 3, "is_polar": false, "nearest_neighbours_Å": {"Ga–Al": 2.53, "La–Ga": 3.29}, "neighbours": {"La": "6 Ga at 3.29 to 3.43 Å and 10 Al at 3.33 to 3.54 Å", "Ga1": "6 Al (4 at 2.61 and 2 at 3.26 Å), 2 Ga at 3.08 Å and 4 La at 3.43 Å", "Ga2": "5 Al (1 at 2.53, 2 at 2.61 and 2 at 2.62 Å) and 4 La (1 at 3.29, 2 at 3.33 and 1 at 3.35 Å)", "Al1": "4 Ga at 2.62 Å, 4 Al (2 at 2.94 and 2 at 3.08 Å) and 4 La at 3.54 Å [distorted cuboctahedron]", "Al2": "3 Ga (2 at 2.61 and 1 at 3.26 Å), 5 Al (2 at 2.64, 1 at 2.94 and 2 at 3.08 Å) and 4 La (2 at 3.46 and 2 at 3.49 Å) [distorted cuboctahedron]", "Al3": "3 Ga (1 at 2.53 and 2 at 2.61 Å), 2 Al at 2.64 Å and 4 La (2 at 3.33, 1 at 3.35 and 1 at 3.41 Å)"}, "lowest_mixture_of_other_formulas": [{"formula": "LaGaAl3", "space_group": "I4mm", "share_of_atoms": 0.5, "formation_energy_eV_per_atom": -0.469, "structure_is_from": "Alexandria"}, {"formula": "LaGa2Al2", "space_group": "I4/mmm", "share_of_atoms": 0.5, "formation_energy_eV_per_atom": -0.551, "structure_is_from": "the Materials Project"}], "energy_above_that_mixture_meV_per_atom": 25}, "structure": {"cell": {"a": 10.808, "b": 12.398, "c": 6.17}, "sites": [["La", "8j", 0.2431, 0.1262, 0], ["Ga", "4a", 0, 0, 0.25], ["Ga", "8j", 0.1403, 0.3811, 0], ["Al", "4b", 0.5, 0, 0.25], ["Al", "8g", 0, 0.2632, 0.25], ["Al", "8j", 0.1259, 0.871, 0]], "relaxed_in": "r²SCAN", "before_relaxation": {"source": "a calculated one from the Alexandria database", "space_group": "Ibam", "cell": {"a": 10.964, "b": 12.347, "c": 6.171}, "sites": [["La", "8j", 0.2442, 0.1261, 0], ["Ga", "4a", 0, 0, 0.25], ["Ga", "8j", 0.1409, 0.3803, 0], ["Al", "4b", 0.5, 0, 0.25], ["Al", "8g", 0, 0.2618, 0.25], ["Al", "8j", 0.1278, 0.871, 0]]}}, "notes_on_the_results": {"notes": ["The relaxed crystal is itself among the listed phases, one from Alexandria.", "No lower state came from starting with parallel or opposed spins."]}, "run_times": {"relaxation_and_ground_state": ["The learned potential PET-MAD, first guess at the structure, which DFT may not use (20 atoms): 11 s on 4 vCPUs (AMD EPYC).", "r²SCAN single point, 2 runs (20 atoms): 21 s (96 k-points, light settings) and 44 s (24 k-points, spin-polarised) on 4 vCPUs (AMD EPYC).", "r²SCAN single point, 8 runs: from 12 s (20 atoms, 96 k-points, spin-polarised, light settings) to 35 s (40 atoms, 48 k-points, spin-polarised, light settings) on 16 vCPUs, summing to 2.6 min.", "r²SCAN relaxation, 2 runs (20 atoms): 18 s (96 k-points, 6 steps) and 23 s (256 k-points, 4 steps) on 16 vCPUs (AMD EPYC).", "r²SCAN single point with band energies (20 atoms, 144 k-points, bands at 117 k-points): 26 s on 16 vCPUs (AMD EPYC).", "Together these used 65 vCPU-minutes."]}}